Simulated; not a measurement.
{"formula": "Mg2ZnP2", "space_group": "P3m1", "property": "point defect", "of": {"defect": "interstitial H"}, "method": {"name": "r²SCAN supercell at one k-point, searched from several starting structures in PBEsol, corrected for its size, and set against HSE06's band edges", "program": "VASP 6.6.1, with our DFT code for the band edges and the permittivity, and pydefect 0.10.1 for the correction", "known_error": "Hydrogen's levels were 0.07 eV from measured ones on average in eight semiconductors; formation energies were 0.5 eV off for Schottky and Frenkel pairs, nearly all in halides, and a like calculation of neutral oxygen vacancies was 0.8 eV off."}, "notes": ["Charges from +1 to −1 were calculated, in a supercell of 50 atoms whose images lie 9.6 Å apart. There, at one mean-value k-point, away from Γ, VASP relaxed twelve defect structures with PBEsol, and then, with r²SCAN, the best at each charge that the defect held. A relaxation stops, often at its first step in the second functional, once it is predicted to gain under 4 meV more in the first or 8 meV in the second, and that gain is counted. One that runs out of steps may have up to 50 meV left. The size correction (after Kumagai and Oba) uses a static permittivity of 22 to 26 by axis.", "H₂ is taken as no richer than at 1000 K and 1 bar, and all else is at 0 K.", "Only its likeliest places were calculated, so a lower one may have been missed. Only the nearest neighbours are listed, so longer bonds may be left out.", "The remaining notes are on the crystal's structure and ground state.", "The gap in r²SCAN is typically 20 to 30% too narrow, by our tests."], "structure": {"cell": {"a": 4.015, "c": 6.551}, "sites": [["Mg", "1a", 0, 0, 0], ["Mg", "1b", "1/3", "2/3", 0.3596], ["Zn", "1c", "2/3", "1/3", 0.7272], ["P", "1a", 0, 0, 0.6099], ["P", "1c", "2/3", "1/3", 0.1335]], "relaxed_in": "r²SCAN", "starting_structure": "a calculated one from the Materials Project"}, "values": {"host_band_gap_eV": 1.65, "stable_charges": [1, -1], "transition_levels": [{"charges": "+1/-1", "above_valence_band_eV": 1.1, "below_conduction_band_eV": 0.55}], "formation_energy_with_fermi_level_at_valence_band_top_eV": {"+1": 0.66, "-1": 2.86}, "formation_energy_with_fermi_level_in_mid_gap_eV": 1.48, "growth_for_these_energies": {"favours_the_defect": "most", "chemical_potentials_from_elements_at_0_K_eV": {"H": -0.71}, "in_equilibrium_with": ["H₂ gas at 1000 K and 1 bar"]}}, "ground_state": {"method": "r²SCAN", "program": "our DFT code", "energy_above_hull_meV_per_atom": 15, "magnetic_order": "none"}, "notes_on_the_results": {"notes": ["Aligned by the mean electrostatic potential, HSE06's valence-band top lies 0.27 eV below r²SCAN's, and its conduction-band bottom 0.02 eV above r²SCAN's, whose gap is 1.36 eV with the supercell's settings. Unless it is said below, a deep level stays put while those edges move, so its depth changes by that edge's shift.", "The level (+1/−1) takes more than one electron at once (negative U), and there the charge 0 lies 0.54 eV higher by a hydrogen-like estimate.", "At a charge of +1, it has 1 P at 1.47 Å, and one Zn atom has moved 1.0 Å away from it. At a charge of −1, it has 1 Zn at 1.74 Å and 2 Mg at 1.92 to 1.94 Å."]}, "run_times": {"this_property": ["Our DFT code, r²SCAN single point (5 atoms, 144 k-points): 5 s on 4 vCPUs (AMD EPYC).", "Our DFT code, HSE06 single point with band energies (5 atoms, 196 k-points, bands at 3 k-points): 33 s on 16 vCPUs (AMD EPYC).", "Our DFT code, r²SCAN single point with band energies (5 atoms, 243 k-points, bands at 4 k-points): 6 s on 4 vCPUs (AMD EPYC).", "Our DFT code, r²SCAN DFPT Γ-point phonons, permittivity and Born charges with their ground state (5 atoms, 196 k-points, 600-point k-mesh for the density and further k-points of its own for the field's response): 52 s on 4 vCPUs (AMD EPYC 9R45).", "pydefect, finite-size charge corrections, 12 runs: 2 to 3 s each on 4 vCPUs (AMD EPYC), summing to 32 s.", "Its runs, timed or not, include those on the perfect crystal, and any on an element, but not those behind its hull of competing phases."]}}